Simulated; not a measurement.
{"formula": "EuMg2H6", "space_group": "P4/mmm", "property": "Mössbauer parameters", "of": {"nucleus": "151Eu"}, "method": {"name": "r²SCAN", "program": "dft", "known_error": "In our tests its isomer shifts missed 26 measured ones by 1.3 mm/s on average, of a range of 14."}, "notes": ["The parameters are for atoms at rest. Velocities are for the γ ray of 21.54 keV. The coupling is eQVzz, for the ground level's tabulated quadrupole moment Q of +903 mb (Stone, IAEA, INDC(NDS)-0833, 2021).", "The isomer shift is against EuF₃, from the density at the nucleus by a straight line that is fitted to the measured shifts of 26 sites. It spreads the shifts of Eu(II) about half as widely again as they are measured. For Eu(III) it has held only in oxides and a fluoride. Beside Cl and Br, r²SCAN left that ion partly divalent, and its shift 4 mm/s too low. We haven't compared this nucleus's calculated couplings with measured ones.", "Spin–orbit coupling is left out, which can move the gradients at and beside Eu. In our tests it moved some heavy elements' by next to nothing, and Bi's in Bi₂Se₃ by over half.", "The gradients are those of the magnetic state, whose order, uneven filling of the orbitals or slight distortion can give a site a gradient or an asymmetry that the structure's symmetry forbids.", "In a metal, Eu that is really trivalent or of intermediate valence can come out too nearly divalent, with a shift that is several mm/s too low.", "The remaining notes are on the crystal's structure and ground state.", "r²SCAN can make the volume of a compound of divalent Eu 5% too small.", "r²SCAN can choose the wrong magnetic order in a metal."], "caution": "The crystal's structure or ground state is in some doubt; see the notes after the results.", "values": {"sites": {"Eu": {"isomer_shift_mm_per_s": -11.9, "quadrupole_coupling_mm_per_s": 0.31, "Vzz_1e21_V_per_m2": 0.25, "asymmetry": 0, "Vzz_axis": "along c"}}}, "structure": {"cell": {"a": 3.725, "c": 7.962}, "sites": [["Eu", "1a", 0, 0, 0], ["Mg", "2h", 0.5, 0.5, 0.2738], ["H", "1c", 0.5, 0.5, 0], ["H", "1d", 0.5, 0.5, 0.5], ["H", "4i", 0, 0.5, 0.208]], "relaxed_in": "r²SCAN", "starting_structure": "a calculated one from the Materials Project"}, "ground_state": {"method": "r²SCAN", "program": "dft", "energy_above_hull_meV_per_atom": 0, "magnetic_order": "ferromagnetic", "kind_of_order_is_decided_in_this_method": false}, "notes_on_the_results": {"notes": ["No hyperfine field is given, since in our tests at Eu and Gd its contact part was 3 to 8 times the whole measured field.", "The remaining notes are on the crystal's structure and ground state.", "The magnetic order is undecided, since the lowest states are too close to rank with confidence.", "The gap depends on the order: in r²SCAN and on the same k-points, another state, with opposed spins and no net moment, has a gap of 0.21 eV.", "r²SCAN puts europium's filled 4f states too high, which often closes a gap, and then makes its magnetic order unreliable. In that functional the crystal's electrons nearly fill whole bands, so the real one may well be a semiconductor."]}, "run_times": {"this_property": ["r²SCAN single point with electric field gradients, 2 runs (9 atoms, spin-polarised): 17 s (1,690 k-points) and 57 s (3,388 k-points) on 16 vCPUs (AMD EPYC)."]}}